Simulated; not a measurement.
{"formula": "Tl3AgI5", "space_group": "P-62c", "property": "band gap", "method": {"name": "HSE06, without phonons or spin–orbit coupling, but for the values that name the coupling", "program": "dft", "known_error": "In our tests on 80 compounds of Cu or Ag, HSE06 missed the measured gap by 0.35 eV on average, and was usually too narrow."}, "notes": ["The change that spin–orbit coupling makes to the gap is from HSE06 made self-consistent with it.", "In our tests on five halides of Tl or Pb, HSE06's gap with the coupling was 0.4 to 1.0 eV narrower than the measured one."], "values": {"band_gap_eV": 1.49, "gap_type": "indirect", "valence_top_at": "Γ", "conduction_bottom_at": "L", "least_direct_gap_eV": 1.64, "least_direct_gap_at": "L", "band_gap_with_spin_orbit_eV": 1.41, "least_direct_gap_with_spin_orbit_eV": 1.49}, "structure": {"cell": {"a": 10.432, "c": 13.237}, "sites": [["Tl", "6g", 0.3725, 0, 0], ["Tl", "6h", 0.0268, 0.6369, 0.25], ["Ag", "4e", 0, 0, 0.1223], ["I", "4f", "1/3", "2/3", 0.1067], ["I", "4f", "1/3", "2/3", 0.6403], ["I", "6g", 0.7499, 0, 0], ["I", "6h", 0.2503, 0.0048, 0.25]], "relaxed_in": "r²SCAN+rVV10", "starting_structure": "a calculated one from the Materials Project"}, "ground_state": {"method": "r²SCAN+rVV10", "program": "dft", "energy_above_hull_meV_per_atom": 0, "band_gap_eV": 0.96, "band_gap_with_spin_orbit_eV": 0.91, "magnetic_order": "none"}, "run_times": {"this_property": ["HSE06 single point with band energies (36 atoms, 2×2×2 k-mesh, bands at 1 k-point): 86 s on 32 vCPUs (Intel Xeon).", "HSE06 single point (36 atoms, 2×2×2 k-mesh): 64 s on 32 vCPUs (Intel Xeon).", "HSE06+SOC single point (36 atoms, 2×2×2 k-mesh): 11 min on 32 vCPUs (Intel Xeon).", "Together these used 7.2 vCPU-hours."]}}